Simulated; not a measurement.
{"formula": "Zn(N3)2", "space_group": "C2", "property": "spin–orbit splittings at the band edges", "method": {"name": "r²SCAN with spin–orbit coupling", "program": "dft", "known_error": "In our tests on 11 semiconductors with no atom heavier than tellurium, r²SCAN's split-off energies were typically 5% under the measured ones (in Carrier and Wei, arXiv:cond-mat/0403409), while its gaps are usually too narrow, and its spin splittings have had only one test against measurement (Sakano et al., arXiv:1205.3005)."}, "notes": ["The bands, and so the gap, were made self-consistent with spin–orbit coupling, with no atom moved.", "Coordinates of k are in the reciprocal axes of the conventional cell.", "The remaining notes are on the crystal's structure and ground state.", "r²SCAN makes azides too stable beside N₂. So an azide can seem stable though the real one would release energy by giving off N₂.", "The gap in r²SCAN is typically 20 to 30% too narrow, by our tests."], "structure": {"cell": {"a": 10.97, "b": 5.635, "c": 7.185, "beta": 117.37}, "sites": [["Zn", "4c", 0.1412, 0, 0.931], ["N", "2a", 0, 0.4399, 0], ["N", "2a", 0, 0.641, 0], ["N", "2a", 0, 0.8579, 0], ["N", "2b", 0, 0.1806, 0.5], ["N", "4c", 0.0848, 0.1899, 0.6738], ["N", "4c", 0.1555, 0.6727, 0.4965], ["N", "4c", 0.1875, 0.6871, 0.6706], ["N", "4c", 0.2191, 0.7072, 0.856]], "relaxed_in": "r²SCAN", "starting_structure": "a calculated one from the Materials Cloud three-dimensional crystals database, as copied in the data set Massive Atomic Diversity"}, "values": {"r²SCAN_gap_without_the_coupling_eV": 3.97, "r²SCAN_gap_with_the_coupling_eV": 3.97, "valence_top_at": "zone-boundary point k = (1, 0, 0)", "conduction_bottom_at": "Γ", "valence_spin_splitting_meV": 0, "valence_spin_splitting_coefficient_α_eV_Å": "under 0.05", "conduction_spin_splitting_meV": 0, "conduction_spin_splitting_coefficient_α_eV_Å": "under 0.05"}, "ground_state": {"method": "r²SCAN", "program": "dft", "energy_above_hull_meV_per_atom": 415, "magnetic_order": "none"}, "notes_on_the_results": {"notes": ["Without the coupling, neither edge is a threefold level that lies clear of the other bands, so no split-off energy is given.", "Spins at the valence edge: the band's two branches lie within 1 meV of each other. Near the zone-boundary point k = (1, 0, 0) they have no splitting that is linear in k, or one with a coefficient under 0.05 eV Å.", "Spins at the conduction edge: the band's two branches lie within 1 meV of each other. Near Γ they have no splitting that is linear in k, or one with a coefficient under 0.05 eV Å."]}, "run_times": {"this_property": ["r²SCAN+SOC single point with band energies (14 atoms, 48 k-points, with a search for the band edges over many further k-points): 26 s on 16 vCPUs (AMD EPYC)."]}}